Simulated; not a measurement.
{"formula": "Y3Pd3Ga2", "space_group": "Cmcm", "property": "optical response and colour of a metal", "method": {"name": "r²SCAN", "program": "dft", "known_error": "In our tests on 21 metals, its reflectance near 633 nm missed the measured one by 4 percentage points in the median, but by 19 to 28 in copper, TiN and AuAl₂, and in an earlier test by 38 in VN."}, "notes": ["The spectrum is that of independent particles, without local fields or spin–orbit coupling. The free electrons' damping isn't calculated, but taken as 0.1 eV. The transitions between bands are smeared by 0.1 eV, and their lifetimes, which would smooth peaks and dips, are left out.", "A reflectance is a flat surface's at normal incidence, and the colour is that of its mirror reflection in daylight. They and ε are means over polarisations. The film is free-standing and has that mean ε, and the sunlight is AM1.5G. The sphere is far smaller than the wavelength, and a value for a range is a mean over photon energy. The dip is the lowest clear local minimum from 390 to 750 nm, and its place is only rough.", "The lowest plasmon is taken as the first energy at which ε₁ rises through zero with an ε₂ under 2, or under 5 if that zero is sharp. The strongest peak of energy loss can lie far higher. Over 8 eV ε₁ often grazes zero, so the plasmon can be many eV wide, and another zero could have counted. Its energy hasn't been tested against measurement."], "values": {"unscreened_plasma_energy_of_free_electrons_eV": 3.18, "least_unscreened_plasma_energy_over_polarisations_eV": 2.44, "polarisation_of_plasmon_and_onset": "along a", "lowest_plasmon_eV": 13.0, "interband_onset_eV": null, "reflectance_percent": {"450 nm": 38, "550 nm": 63, "633 nm": 69, "650 nm": 69}, "permittivity_at_633_nm": {"ε1": -12, "ε2": 15}, "dip_in_reflectance": {"wavelength_nm": 440, "reflectance_percent": 37}, "interband_ε2": {"0.5 eV": 93, "0.75 eV": 53, "1 eV": 42, "1.25 eV": 33, "1.5 eV": 25, "2 eV": 13, "3 eV": 7.7, "5 eV": 6.1}, "plasmonic_quality_−ε1/ε2_at_633_nm": 0.79, "colour_CIELAB": {"L*": 83, "a*": -3, "b*": 22, "C*": 22}, "sunlight_absorbed_by_an_opaque_piece_percent": 36, "daylight_through_a_10_nm_film_percent": 37, "width_of_hyperbolic_range_eV": 0.0, "absorption_of_a_small_sphere_in_water_um2_per_um3": {"400 to 700 nm": 27, "700 to 1350 nm": 4.5}, "mean_interband_ε2_from_800_to_2500_nm": 45}, "structure": {"cell": {"a": 4.374, "b": 10.459, "c": 14.379}, "sites": [["Y", "4c", 0, 0.1324, 0.25], ["Y", "8f", 0, 0.4183, 0.105], ["Pd", "4c", 0, 0.8458, 0.25], ["Pd", "8f", 0, 0.12, 0.0428], ["Ga", "8f", 0, 0.2866, 0.5984]], "relaxed_in": "r²SCAN", "starting_structure": "a calculated one from the Alexandria database"}, "ground_state": {"method": "r²SCAN", "program": "dft", "energy_above_hull_meV_per_atom": 57, "magnetic_order": "none"}, "notes_on_the_results": {"notes": ["The free electrons' plasma energy is 3.18 eV (3.5 along a, 2.4 along b and 3.4 along c). The plasmon is given for light polarised along a, where the crystal conducts best. That polarisation's ε₁ first rises through zero at 2.66 eV, but with an ε₂ of 5.5 that is too damped to count as a plasmon. The lowest zero that is sharp, or has little loss, is the plasmon at 13.00 eV.", "Up to 8 eV, the mean ε₂ of the transitions between bands has a local peak of 8.7 at 3.2 eV. For light polarised along a, the ε₂ of the transitions between bands is already over 1 at 0.3 eV, the lowest energy that is looked at, so no onset is given. A clear window, in which it stays under 1 just above the plasmon, is looked for only where the plasmon lies under 5 eV.", "At 633 nm, depending on the polarisation, it reflects 67% along a, 66% along b and 74% along c, a contrast of 8 points.", "Between 0.5 and 5 eV, a small sphere of it in water absorbs with its most prominent peak at 2.56 eV, where its cross-section for each volume is 41 μm² per μm³ and ε is −3.5 + 5.1i for the polarisation that absorbs most. By 5 eV that cross-section has risen further, to 81. The sphere's plasmon needs ε₁ near −3.5 and a small ε₂.", "From 2.67 eV to 4.48 eV, ε₁ is negative for one polarisation and positive for another, and that is the widest of several such stretches. But to count as hyperbolic it has to be larger in size than ε₂ in both, and no such range is 0.05 eV wide. Within that stretch it comes nearest at 3.04 eV, where ε is 1.8 + 7.7i along a, −2.3 + 8.2i along b and 2.1 + 7.9i along c."]}, "run_times": {"this_property": ["r²SCAN single point with independent-particle optics (16 atoms, 240 k-points, 120-point k-mesh for the optics, 269 bands, k·p interpolation between the k-points): 94 s on 16 vCPUs (AMD EPYC)."]}}